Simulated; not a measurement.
{"property": "binding energies and charge levels of a defect pair", "host": "zircon, ZrSiO₄", "formula": "ZrSiO4", "space_group": "I4_1/amd", "defect": "a vacancy of O next to a vacancy of Si", "symbol": "v_O–v_Si", "method": "The defects' values and the gaps are calculated by DFT, and not measured. The main ones are the hybrid HSE06's, with PBE0's and r²SCAN's beside them where those were obtained. The program is the DFT code (and for some runs version 0.2.0), a plane-wave PAW code, at 420 eV, with one mean-value k-point in each supercell. In every functional the cell is held at r²SCAN's lattice, and the host's sites and the distances between them are r²SCAN's. At each charge r²SCAN relaxed many starts in the small cell (sites, bonds made or broken, spins and random moves), and the best of those in the main cell. HSE06 then relaxed the best few at the charges that might be stable, with further starts where a carrier might settle on one atom. PBE0, whose gap is wider, relaxed HSE06's lowest states again. Charged cells have Kumagai and Oba's correction (Phys. Rev. B 89, 195205), by our own code, with the static permittivity. Band edges are the perfect crystal's in the same functional, a hybrid's from a coarse mesh plus r²SCAN's change to a fine one, and they aren't shifted to the measured gap. As a check of the size, r²SCAN's lowest structures were relaxed again in the large cell. There is no spin–orbit coupling, dispersion term or vibrational energy. Each run's spin is collinear and fixed. Open shells with no net spin were tried only on dangling bonds in a covalent crystal, or where some moments had turned over by themselves. Holes on separate anions were mostly tried only with parallel spins, so their net spin is undecided.", "known_error": "Against 60 measured levels of pairs, most of them in Si and none a deep one in an oxide, this method's HSE06 missed by 0.09 eV on average and by at most 0.42, so close levels or spins may be in the wrong order, and 14 of the 60 came out metastable or at or beyond a band's edge. Against 18 measured binding energies HSE06 missed by 0.21 eV on average and by at most 0.74, nearly always binding too strongly. Other functionals' values weren't checked against measurements. Levels in wide-gap oxides and nitrides are probably less sure, since they move with the share of exact exchange. The large cell moved about 95% of r²SCAN's levels and bindings by 0.09 eV or less, though it tends to move a layered host's further. Searching 61 defects again, with three times the random moves, found a lower state in HSE06 for 5 of them, by 0.2 to 0.5 eV, and at 7 of 183 stable charges.", "definitions": "The two parts are nearest neighbours of their kinds of site, and an interstitial lies beside its partner or on an atom beside it. A binding energy is the separate parts' energy less the pair's, so it's positive where they attract. At a fixed charge the parts share it in the cheapest way that their counted states allow, which may leave a hole (h⁺) or an electron (e⁻) to the crystal. At a given Fermi level each has its own stable charge, and electrons come and go at that level. A neutral defect is the lowest of its neutral state and its charged ones with their carriers given to the crystal, at the band's edge or self-trapped. Each charge has the lowest sites, shape and spin that were found for it, so a level may join states on unlike sites. Levels are thermodynamic. Stable charges, structures and unlabelled values are HSE06's. A level at or just beyond an edge is of a localised state, and may lie inside the real gap, above all where HSE06's is too narrow. Another functional's values are for the same charges, from its own valence band, and may lie outside its own gap. They're left out where no such state was obtained in it, or its lowest isn't counted. A state isn't counted if a carrier has over 30% of its weight spread on the far half of the atoms, so shallow, hydrogen-like levels are missing, and such a donor or acceptor shows as charged across the gap. Nor is one in which the host breaks down at an extreme charge, by joining its anions with more holes than the parts bring or by further atoms leaving their sites, though most that have a milder charge's shape do count, as do most pairs with v_O at +2. Such states weren't searched in full. A state's energy is its cell's less the perfect cell's, with its electrons exchanged at the valence band's top and no reservoir for its atoms. Its nearest atoms are in Å from its middle. An atom's moment is the spin in its share of the cell, which can be a neighbour's dangling bond's. A small v is a vacancy.", "notes_with_values_in_HSE06_unless_they_name_another_method": ["Some of these results are doubtful; see the notes after them."], "band_gap_eV": {"HSE06": 6.45, "PBE0": 7.23, "r2SCAN": 5.24}, "binding_energies": {"at_fixed_charge": [{"reaction": "v_O(+2) + v_Si(0) → v_O–v_Si(+2)", "binding_eV": {"HSE06": 3.14, "PBE0": 3.17, "r2SCAN": 3.19, "r2SCAN_in_the_large_cell": 3.2}}, {"reaction": "v_O(+2) + v_Si(-1) → v_O–v_Si(+1)", "binding_eV": {"HSE06": 4.13, "PBE0": 4.15, "r2SCAN": 4.18, "r2SCAN_in_the_large_cell": 4.17}}, {"reaction": "v_O(+2) + v_Si(-4) → v_O–v_Si(-2)", "binding_eV": {"HSE06": 5.58, "PBE0": 5.61, "r2SCAN": 5.67, "r2SCAN_in_the_large_cell": 5.65}}, {"reaction": "v_O(+1) + v_Si(-4) → v_O–v_Si(-3)", "binding_eV": {"HSE06": 3.53, "PBE0": 3.54, "r2SCAN": 3.51, "r2SCAN_in_the_large_cell": 3.51}}], "by_fermi_level_in_HSE06": [{"fermi_level": "the valence band's top", "reaction": "v_O(+2) + v_Si(0) → v_O–v_Si(+2)", "doubt": "Undecided, since in HSE06 it would move by -2.5 eV with the rearranged states that aren't counted.", "binding_eV": {"HSE06": 3.14}}, {"fermi_level": "mid-gap", "reaction": "v_O(+2) + v_Si(-4) → v_O–v_Si(-2)", "binding_eV": {"HSE06": 5.58}}, {"fermi_level": "the host's own trapped electron's", "reaction": "v_O(-2) + v_Si(-4) → v_O–v_Si(-3) + 3 e⁻", "binding_eV": {"HSE06": -0.7}}], "between_neutral_defects_in_HSE06": {"binding_eV": {"HSE06": 6.01}, "with_their_carriers_in_the_crystal": []}}, "stable_charges_in_HSE06": [2, 1, -2, -3], "charge_transition_levels": [{"transition": "(+2/+1)", "above_valence_band_eV": {"HSE06": 1.28, "PBE0": 1.68, "r2SCAN": 0.47, "r2SCAN_in_the_large_cell": 0.48}, "below_conduction_band_in_HSE06_eV": 5.17}, {"transition": "(+1/-2)", "above_valence_band_eV": {"HSE06": 2.44, "PBE0": 2.83, "r2SCAN": 1.56, "r2SCAN_in_the_large_cell": 1.57}, "below_conduction_band_in_HSE06_eV": 4.01}, {"transition": "(-2/-3)", "above_valence_band_eV": {"HSE06": 5.76, "PBE0": 6.15, "r2SCAN": 4.84, "r2SCAN_in_the_large_cell": 4.83}, "below_conduction_band_in_HSE06_eV": 0.69}], "levels_of_metastable_charges_between": [{"transition": "(+1/0)", "above_valence_band_eV": {"HSE06": 2.59, "r2SCAN": 1.72}, "below_conduction_band_in_HSE06_eV": 3.86}, {"transition": "(0/-1)", "above_valence_band_eV": {"HSE06": 2.48, "r2SCAN": 1.52}, "below_conduction_band_in_HSE06_eV": 3.97}, {"transition": "(-1/-2)", "above_valence_band_eV": {"HSE06": 2.26, "r2SCAN": 1.45}, "below_conduction_band_in_HSE06_eV": 4.19}], "parts_alone": {"v_O": {"stable_charges_in_HSE06": [2, 0, -1, -2], "charge_transition_levels": [{"transition": "(+2/0)", "above_valence_band_eV": {"HSE06": 3.37, "PBE0": 3.76, "r2SCAN": 2.46, "r2SCAN_in_the_large_cell": 2.46}, "below_conduction_band_in_HSE06_eV": 3.08}, {"transition": "(0/-1)", "above_valence_band_eV": {"HSE06": 5.88, "PBE0": 6.28, "r2SCAN": 5.04, "r2SCAN_in_the_large_cell": 5.05}, "below_conduction_band_in_HSE06_eV": 0.57}, {"transition": "(-1/-2)", "above_valence_band_eV": {"HSE06": 5.96, "PBE0": 6.36, "r2SCAN": 5.09, "r2SCAN_in_the_large_cell": 5.09}, "below_conduction_band_in_HSE06_eV": 0.49}], "levels_of_metastable_charges_between": [{"transition": "(+2/+1)", "above_valence_band_eV": {"HSE06": 3.71, "PBE0": 4.09, "r2SCAN": 2.68, "r2SCAN_in_the_large_cell": 2.69}, "below_conduction_band_in_HSE06_eV": 2.74}, {"transition": "(+1/0)", "above_valence_band_eV": {"HSE06": 3.03, "PBE0": 3.42, "r2SCAN": 2.23, "r2SCAN_in_the_large_cell": 2.23}, "below_conduction_band_in_HSE06_eV": 3.42}]}, "v_Si": {"stable_charges_in_HSE06": [0, -1, -4], "charge_transition_levels": [{"transition": "(0/-1)", "above_valence_band_eV": {"HSE06": 2.27, "PBE0": 2.66, "r2SCAN": 1.46, "r2SCAN_in_the_large_cell": 1.46}, "below_conduction_band_in_HSE06_eV": 4.18}, {"transition": "(-1/-4)", "above_valence_band_eV": {"HSE06": 2.93, "PBE0": 3.32, "r2SCAN": 2.06, "r2SCAN_in_the_large_cell": 2.06}, "below_conduction_band_in_HSE06_eV": 3.52}], "levels_of_metastable_charges_between": [{"transition": "(-1/-2)", "above_valence_band_eV": {"HSE06": 3.27, "PBE0": 3.66, "r2SCAN": 2.39, "r2SCAN_in_the_large_cell": 2.41}, "below_conduction_band_in_HSE06_eV": 3.19}, {"transition": "(-2/-3)", "above_valence_band_eV": {"HSE06": 2.75, "PBE0": 3.13, "r2SCAN": 1.81, "r2SCAN_in_the_large_cell": 1.8}, "below_conduction_band_in_HSE06_eV": 3.71}, {"transition": "(-3/-4)", "above_valence_band_eV": {"HSE06": 2.77, "PBE0": 3.17, "r2SCAN": 1.98, "r2SCAN_in_the_large_cell": 1.98}, "below_conduction_band_in_HSE06_eV": 3.68}]}}, "states": [{"method": "HSE06", "charge": 2, "stable_for_fermi_levels_eV": [0.0, 1.28], "net_spin_μB": 2, "structure": "A 4-fold site of Si is empty. A 3-fold site of O is empty. The two empty sites are 1.62 Å apart. Of the host's other atoms, these have drawn together: O–O from 2.44 to 1.29 Å. Its largest moments, in μB, are 0.92 on O, 0.51 on O and 0.50 on O.", "energy_eV": {"HSE06": 1210.474}, "of_which_Kumagai_Oba_correction_eV": 0.184, "nearest_atoms": ["O -0.52 0.64 -1.55", "O -0.53 -0.66 -1.55", "O -1.73 0.00 0.70", "Zr 2.89 -0.01 0.94", "O 1.47 -0.01 2.72", "Zr -0.72 0.00 2.59", "O -0.60 2.01 1.99", "O -0.60 -2.02 1.99", "O 2.64 -1.19 -0.92", "O 2.64 1.19 -0.93"]}, {"method": "HSE06", "charge": 1, "stable_for_fermi_levels_eV": [1.28, 2.44], "net_spin_μB": 1, "structure": "A 4-fold site of Si is empty. A 3-fold site of O is empty. The two empty sites are 1.62 Å apart. Of the host's other atoms, these have drawn together: O–O from 2.44 to 1.29 Å. Its largest moments, in μB, are 0.50 on O and 0.50 on O.", "energy_eV": {"HSE06": 1211.756}, "of_which_Kumagai_Oba_correction_eV": -0.018, "nearest_atoms": ["O -0.53 0.63 -1.54", "O -0.53 -0.66 -1.54", "O -1.82 -0.01 0.79", "Zr 2.87 -0.01 0.95", "O 1.47 -0.01 2.68", "Zr -0.81 0.00 2.47", "O 2.63 -1.19 -0.92", "O 2.63 1.19 -0.92", "O -0.55 2.07 2.03", "O -0.55 -2.09 2.03"]}, {"method": "HSE06", "charge": 0, "stable_for_fermi_levels_eV": null, "net_spin_μB": 0, "structure": "A 4-fold site of Si is empty. A 3-fold site of O is empty. The two empty sites are 1.62 Å apart. Of the host's other atoms, these have drawn together: O–O from 2.44 to 1.43 Å.", "energy_eV": {"HSE06": 1214.35}, "of_which_Kumagai_Oba_correction_eV": 0}, {"method": "HSE06", "charge": -1, "stable_for_fermi_levels_eV": null, "net_spin_μB": 1, "structure": "A 4-fold site of Si is empty. A 3-fold site of O is empty. The two empty sites are 1.62 Å apart. Its largest moments, in μB, are 0.87 on O.", "energy_eV": {"HSE06": 1216.831}, "of_which_Kumagai_Oba_correction_eV": 0.265}, {"method": "HSE06", "charge": -2, "stable_for_fermi_levels_eV": [2.44, 5.76], "net_spin_μB": 0, "structure": "A 4-fold site of Si is empty. A 3-fold site of O is empty. The two empty sites are 1.62 Å apart.", "energy_eV": {"HSE06": 1219.09}, "of_which_Kumagai_Oba_correction_eV": 0.762, "nearest_atoms": ["O 1.31 0.57 1.69", "O -1.31 0.56 1.69", "O 0.00 1.83 -0.80", "Zr 0.00 -2.88 -0.96", "O 0.00 -1.47 -2.69", "Zr 0.00 0.81 -2.46", "Zr -0.01 0.61 3.21", "O -1.19 -2.67 0.90", "O 1.20 -2.67 0.90", "O 2.08 0.56 -2.05", "O -2.09 0.55 -2.04"]}, {"method": "HSE06", "charge": -3, "stable_for_fermi_levels_eV": [5.76, 6.45], "net_spin_μB": 1, "structure": "A 4-fold site of Si is empty. A 3-fold site of O is empty. The two empty sites are 1.62 Å apart. Its largest moments, in μB, are 0.51 on Zr and 0.18 on Zr.", "energy_eV": {"HSE06": 1224.851}, "of_which_Kumagai_Oba_correction_eV": 1.519, "nearest_atoms": ["O 1.31 0.58 1.70", "O -1.32 0.58 1.70", "O 0.00 1.83 -0.75", "Zr 0.00 -2.73 -1.01", "Zr 0.00 0.71 -2.40", "O 0.00 -1.45 -2.83", "Zr 0.00 0.60 3.21", "O -1.22 -2.68 0.93", "O 1.22 -2.68 0.94", "O -2.11 0.56 -2.05", "O 2.11 0.57 -2.05"], "next_state_found": {"method": "HSE06", "higher_by_eV": {"HSE06": 0.46}, "net_spin_μB": 1, "structure": "One Si lies between the sites, with 6 O at 1.79 to 1.84 Å. A 3-fold site of O is empty, 3.34 Å from the Si. A 4-fold site of Si is empty, 1.88 Å from the Si. A 4-fold site of Si is empty, 1.76 Å from the Si. Its largest moments, in μB, are 0.41 on Zr and 0.28 on Zr."}}], "search": {"charges_tried": [-4, -3, -2, -1, 0, 1, 2, 3, 4], "r2SCAN_relaxations_in_the_small_cell": 425, "r2SCAN_relaxations_in_the_main_cell": 49, "HSE06_relaxations": 23}, "host_crystal": {"lattice": "relaxed in r²SCAN", "primitive_cell_Å": ["3.3118 3.3118 2.9941", "-3.3118 -3.3118 2.9941", "3.3118 -3.3118 -2.9941"], "atoms_Å": ["Zr 0.0000 -1.6559 0.7485", "Zr 3.3118 -1.6559 2.2456", "Si 3.3118 -1.6559 -0.7485", "Si 0.0000 -1.6559 3.7426", "O 3.3118 -2.8747 -1.8211", "O 0.0000 -0.4371 4.8152", "O 1.2188 -1.6559 2.6700", "O 2.0930 -1.6559 0.3241", "O 0.0000 -3.7489 1.1729", "O 3.3118 0.4371 1.8211", "O -1.2188 -1.6559 2.6700", "O 4.5306 -1.6559 0.3241"], "static_permittivity_in_r2SCAN_xx_yy_zz": [12.6, 12.6, 11.9], "supercells": {"small": {"atoms": 96, "nearest_image_Å": 11.1}, "main": {"atoms": 180, "nearest_image_Å": 13.8, "matrix": [[-3, -2, -2], [2, 0, -1], [0, -1, 2]], "k_point": [0.23, -0.23, -0.25]}, "large": {"atoms": 360, "nearest_image_Å": 16}}}, "notes_on_the_results": {"notes_with_values_in_HSE06_unless_they_name_another_method": ["v_O–v_Si(+2) is metastable: in r²SCAN the same atoms are 0.44 eV lower as another defect, which isn't counted and wasn't itself searched. There: One O lies on a 4-fold site of Si, with 2 O at 1.45 to 1.46 Å. A 3-fold site of O is empty, 1.66 Å from the O. A 3-fold site of O is empty, 1.66 Å from the O. The two empty sites are 2.75 Å apart.", "v_O–v_Si(+2) has more bonds between the host's anions than at -2, so its further holes may be held by the rearranged host as much as by the defect.", "v_O–v_Si(+1) has more bonds between the host's anions than at -2, so its further holes may be held by the rearranged host as much as by the defect.", "In r²SCAN, at some Fermi levels, the atoms of v_O–v_Si are lower as another defect of charge +2, which isn't counted. There: One O lies on a 4-fold site of Si, with 2 O at 1.45 to 1.46 Å. A 3-fold site of O is empty, 1.66 Å from the O. A 3-fold site of O is empty, 1.66 Å from the O. The two empty sites are 2.75 Å apart.", "v_O–v_Si(+3) has a state in which atoms of the host have joined or left their sites to take the further holes, which isn't counted. It would lie under the less positive charges for a Fermi level below 1.52 eV.", "v_O(-2) has another spin within 0.1 eV, so its spin is undecided.", "As the cell gives it, v_O would also take the charge -3 within 0.3 eV of the conduction band. That isn't counted, as those electrons may be the host's own, and so may those of any level as near to that band.", "v_Si(0) is metastable: in r²SCAN the same atoms are 0.11 eV lower as another defect, which isn't counted and wasn't itself searched. There: One O lies 0.87 Å from a 4-fold site of Si, with 2 O at 1.39 to 1.50 Å and 1 Zr at 2.87 Å. A 3-fold site of O is empty, 1.58 Å from the O.", "v_Si(0) has more of the host's atoms off their sites than at -4, so its further carriers may be held by the rearranged host as much as by the defect.", "v_Si(-1) has more of the host's atoms off their sites than at -4, so its further carriers may be held by the rearranged host as much as by the defect.", "In r²SCAN, at some Fermi levels, the atoms of v_Si are lower as another defect of charge +2, which isn't counted. There: One O lies 0.62 Å from a 4-fold site of Si, with 2 O at 1.34 Å and 1 Zr at 2.79 Å. A 3-fold site of O is empty, 1.65 Å from the O. Its largest moments, in μB, are 0.92 on O, 0.41 on O, 0.25 on O and 0.24 on O.", "v_Si(+1) has a state in which atoms of the host have joined or left their sites to take the further holes, which isn't counted. It would lie under the less positive charges for a Fermi level below 2.18 eV.", "v_Si(+2) has a state in which atoms of the host have joined or left their sites to take the further holes, which isn't counted. It would lie under the less positive charges for a Fermi level below 2.14 eV.", "In HSE06 the host traps an electron by itself, 0.09 eV from the band's edge, so a further one that a defect holds no more than 0.05 eV deeper isn't counted."]}, "run_times": ["search of many r²SCAN relaxations, four at a time, in the small cell, 15 runs (94 to 95 atoms): 628 to 4,874 s each on 16 vCPUs (AMD EPYC, Intel Xeon).", "r²SCAN relaxation, in the main cell, 54 runs: 53 to 937 s each on 8 vCPUs (AMD EPYC, Intel Xeon).", "HSE06 band edges, in the primitive cell (12 atoms): 13 s on 32 vCPUs (AMD EPYC).", "r²SCAN band edges, in the primitive cell, 2 runs (12 atoms): 6 to 14 s each on 32 vCPUs (AMD EPYC).", "HSE06 relaxation, in the main cell, 24 runs: 6 to 29 s each on one H100.", "r²SCAN relaxation, in the large cell, 5 runs: 5 to 13 s each on one H100.", "PBE0 relaxation, in the main cell, 5 runs: 6 to 10 s each on one H100.", "PBE0 band edges, in the primitive cell (12 atoms): 22 s on 32 vCPUs (AMD EPYC)."]}